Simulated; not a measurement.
{"formula": "BaSrLa2Se4", "space_group": "P2/m", "property": "orbital make-up of the electronic states", "method": {"name": "r²SCAN+rVV10, with Löwdin's projections of the states", "program": "our DFT code", "known_error": "In our tests on 61 crystals, our DFT code and VASP agreed within 0.05 eV on a centre and 1 point on a share nine times in ten, but another choice of orbitals often changes a share by 10 to 60% of itself, and typically moves a centre by 0.1 eV, or by 0.3 for an early metal's d and 0.7 for a metal's p."}, "notes": ["Our DFT code projects the states on free atoms' orbitals, made orthogonal by Löwdin's method, and our own script averages over energy, so counts and shares are approximate.", "A shell's centre is the mean energy of the middle 80% of its filled states, over all its element's atoms, and its marks are the means around their 10% and 90% points. Its count includes its share of the bonds, so a formally empty shell has one too.", "Energies are from the Fermi level, and states are counted down to −12 eV, or −17 for Ba 5p, La 5d and Se 4p. A shell may have gaps between its marks, so its centre is a mean and needn't be a level. Weight in a distant band can pull a mark far out, and the centre too.", "Densities of states are of both spins, and are converged to about 5%, except beside narrow peaks and in dips. Those at the Fermi level are averaged over about 0.1 eV, so beside a steep edge they take in its tail.", "The rest of the states lies in shells that aren't named, such as most elements' outer s, or in no orbital, as between the atoms. Most metals' empty p shells aren't projected on, so their neighbours' counts and shares take in part of that weight.", "The empty d shells of Ba and Sr are projected on for the shares, and not for the counts.", "The d shells of Ba, Sr and La are wide enough to take in part of the neighbours' states, so their weight in the filled states and at the Fermi level can be too high.", "The f shell of La is empty in the free atom, so its count is mixed in from other states, and its weight in the filled states and at the Fermi level depends much on the projection.", "These states are calculated without spin–orbit coupling, which would split Ba 5p and Se 4p."], "values": {"filled_shells": {"Ba 5p": {"electrons_per_atom": 6.0, "centre_eV": -14.2, "lower_mark_eV": -15.0, "upper_mark_eV": -13.1}, "La 5d": {"electrons_per_atom": 2.1, "centre_eV": null, "lower_mark_eV": null, "upper_mark_eV": -0.2}, "La 4f": {"electrons_per_atom": 0.2, "centre_eV": -2.8, "lower_mark_eV": -4.4, "upper_mark_eV": -0.1}, "Se 4p": {"electrons_per_atom": 4.9, "centre_eV": -4.14, "lower_mark_eV": -5.0, "upper_mark_eV": -3.5}}, "states_at_the_fermi_level_per_eV_per_atom": 0.44, "mean_states_per_eV_per_atom_in_ranges_from_the_fermi_level": {"−1.5 to 0 eV": 0.17, "−0.3 to 0 eV": 0.4, "0 to 0.3 eV": 0.45, "0 to 1.5 eV": 1.78}, "shares_at_the_fermi_level_percent": {"La 5d": 56, "Ba 5d": 14, "Sr 4d": 9, "La 4f": 9, "Se 4p": 7, "the rest": 5}, "states_at_the_fermi_level_per_eV_per_atom_of_its_element": {"Ba 5d": 0.49, "Sr 4d": 0.33, "La 5d": 0.99, "La 4f": 0.16, "Se 4p": 0.057}}, "structure": {"cell": {"a": 7.596, "b": 4.374, "c": 7.709, "beta": 109.11}, "sites": [["Ba", "1a", 0, 0, 0], ["Sr", "1e", 0.5, 0.5, 0], ["La", "1f", 0, 0.5, 0.5], ["La", "1g", 0.5, 0, 0.5], ["Se", "2m", 0.2535, 0, 0.7405], ["Se", "2n", 0.2621, 0.5, 0.2652]], "relaxed_in": "r²SCAN+rVV10", "starting_structure": "a calculated one from the Alexandria database"}, "ground_state": {"method": "r²SCAN+rVV10", "program": "our DFT code", "energy_above_hull_meV_per_atom": 46, "magnetic_order": "none"}, "notes_on_the_results": {"notes": ["Part of La 5d lies far down, among the s bands, which pull its lower mark down to −10.1 eV, and can pull its centre too, which comes out at −3.49 eV, so neither is given as a value.", "Within 1.5 eV of the Fermi level the density of states, per eV and atom and averaged over about 0.1 eV, is highest (5.20) at +1.30 eV. Unaveraged, it is under 0.002, as in a gap or a very light band, from about −3.06 to −1.11 eV."]}, "run_times": {"this_property": ["Our DFT code, r²SCAN+rVV10 single point with density of states, 2 runs (8 atoms, 200 k-points, 1,215-point k-mesh for the density of states): 34 to 38 s each on 16 vCPUs (AMD EPYC).", "Of these, the runs added for the analysis of the shells (methods run: r²SCAN+rVV10) used 9.1 vCPU-minutes.", "Of these, the runs added for the analysis of the Fermi level (methods run: r²SCAN+rVV10) used 10 vCPU-minutes.", "A calculation may also rest on runs that weren't added for it."]}}